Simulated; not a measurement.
{"formula": "Ce3CuGeS7", "space_group": "P6_3", "property": "electric field gradients and quadrupole couplings", "method": {"name": "r²SCAN", "program": "dft", "known_error": "In our tests on 74 crystals, none a known magnet or with a U, 83 quadrupole couplings lay typically 10% from the measured ones, but small ones can be far off, and in four salts with nearly degenerate d orbitals Fe's Mössbauer splittings were mostly 1.6 to 3 times too large."}, "notes": ["The gradients are for atoms at rest. Vzz is the tensor's principal value of largest size. A coupling is the size of eQVzz/h, for the isotope's tabulated quadrupole moment Q (Stone, IAEA, INDC(NDS)-0833, 2021). A site's number counts its element's sites in the structure's order.", "Spin–orbit coupling is left out, which can move the gradients at and beside Ce. In our tests it moved some heavy elements' by next to nothing, and Bi's in Bi₂Se₃ by over half.", "The gradients are those of the magnetic state, whose order, uneven filling of the orbitals or slight distortion can give a site a gradient or an asymmetry that the structure's symmetry forbids. Where it makes a site's atoms differ, the largest is given. An NQR line leaves out the hyperfine field of that order, which would split it.", "The remaining notes are on the crystal's structure and ground state.", "r²SCAN leaves the 4f electron of trivalent Ce at the Fermi level, which can make an insulator a metal. A partly filled 4f shell has several states in r²SCAN, and a calculation can end in one that is up to 0.1 eV per atom above the lowest.", "r²SCAN can choose the wrong magnetic order, or give one to a crystal that really has none."], "caution": "Some of these results are doubtful; see the notes after them.", "structure": {"cell": {"a": 10.253, "c": 5.893}, "sites": [["Ce", "6c", 0.1285, 0.3569, 0], ["Cu", "2a", 0, 0, 0.032], ["Ge", "2b", "1/3", "2/3", 0.4169], ["S", "2b", "1/3", "2/3", 0.7883], ["S", "6c", 0.0896, 0.249, 0.5203], ["S", "6c", 0.1057, 0.5836, 0.2678]], "relaxed_in": "r²SCAN", "starting_structure": "a calculated one from the Materials Project"}, "values": {"sites": {"Ce": {"Vzz_1e21_V_per_m2": null}, "Cu": {"Vzz_1e21_V_per_m2": 7.76, "asymmetry": 0.0, "Vzz_axis": "along c", "isotope": "63Cu", "quadrupole_coupling_size_MHz": 41.3, "highest_NQR_line_MHz": 20.7}, "Ge": {"Vzz_1e21_V_per_m2": -1.93, "asymmetry": 0.0, "isotope": "73Ge", "quadrupole_coupling_size_MHz": 9.16, "highest_NQR_line_MHz": 1.53}, "S1": {"Vzz_1e21_V_per_m2": 13.7, "asymmetry": 0.0, "isotope": "33S", "quadrupole_coupling_size_MHz": 22.9, "highest_NQR_line_MHz": 11.5}, "S2": {"Vzz_1e21_V_per_m2": 3.31, "asymmetry": 0.69, "isotope": "33S", "quadrupole_coupling_size_MHz": 5.55, "highest_NQR_line_MHz": 2.99}, "S3": {"Vzz_1e21_V_per_m2": 13.5, "asymmetry": 0.05, "isotope": "33S", "quadrupole_coupling_size_MHz": 22.6, "highest_NQR_line_MHz": 11.3}}}, "ground_state": {"method": "r²SCAN", "program": "dft", "energy_above_hull_meV_per_atom": 0, "magnetic_order": "ferromagnetic", "kind_of_order_is_decided_in_this_method": false}, "notes_on_the_results": {"notes": ["In 10²¹ V/m², Vzz comes out as +8.18 (asymmetry 0.93) at Ce. That isn't given as a value, since the f shell may be partly filled, and this calculation can't be relied on for which of its orbitals are filled.", "By Löwdin's projections, Cu's d orbitals hold 9.74 electrons, and dxy + dx²−y² − (dxz + dyz)/2 − dz² is −0.11, with z along the axis of Vzz. These counts move charge from anions to cations, so they compare only between sites with like neighbours, and to about 0.03 electron. A positive imbalance makes Vzz more positive, but uneven p orbitals, which aren't counted, often outweigh it.", "Where the asymmetry is near 1, Vzz's sign and axis say little.", "The remaining notes are on the crystal's structure and ground state.", "The magnetic order is undecided, since the runs disagree on how the lowest states rank.", "Beside the open 4f shell of trivalent Ce, the gap in r²SCAN usually opens at the 4f levels, and one of this size was typically a third of HSE06's in our tests."]}, "run_times": {"this_property": ["r²SCAN single point with electric field gradients (24 atoms, 128 k-points, spin-polarised): 12 min on 16 vCPUs (AMD EPYC).", "r²SCAN single point (24 atoms, 128 k-points, spin-polarised): 13 min on 16 vCPUs (AMD EPYC).", "Together these used 6.8 vCPU-hours."]}}